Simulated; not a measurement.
{"title": "Diffusion of Cd through ordered Ti₂CN, by Ti vacancies", "series": ["Cd in conducting nitrides, on a metal's site", "Guests in ordered Ti₂CN, on the Ti site"], "method": "Plane-wave PAW DFT in our DFT code, in a neutral periodic cell of the ideal crystal, of fixed size, at 0 K, with no zero-point energy or spin–orbit coupling. The learned potential PET-OMat-S 1.0 proposed starting structures, and gives none of the values. r²SCAN relaxed them with quicker settings: a 2×2×2 k-mesh, a smearing of 0.2 eV, coarser grids, larger cores for a host's late metals, and plane waves that fade out around 390 eV. r²SCAN's energies are single points at those structures, on a 6×6×6 mesh (interpolated from a coarser one) with that cutoff at 510 eV and a search for lower electronic and magnetic states, and are extrapolated from a smearing of 0.1 eV to none. PBEsol, RPBE and optB86b-vdW gave single points on the coarse mesh, with spin only where r²SCAN has moments and with those structures stretched to each one's own lattice, and take r²SCAN's correction for the mesh.", "search": "The potential found 25 forms and tried 102 paths between them. r²SCAN then made 15 relaxations, screened the saddles that could matter by single points, and made 17 climbing-image elastic bands, from bent starts. No saddle's vibrations were calculated. The search allows one vacancy, within 5.4 Å of the guest, and at most one host atom on a wrong site, so it leaves out clusters of vacancies. This is diffusion through the perfect lattice, while in a real film grain boundaries are often much faster.", "definitions": "The migration barrier is the highest saddle of the lowest path found on which the guest can travel without end, over the defect's lowest form. The pair has to travel as a whole, so the vacancy must also get round the guest, or leave it and come back. A binding energy is positive where the two attract. The activation energies are the highest saddle over the lone guest on its site, with and without the cost of making the vacancy, and hold at low temperature while few guests are paired. But where a vacancy costs less than the binding energy, most guests on these sites are paired in equilibrium, so the one with equilibrium vacancies counts from the pair, and equals the migration barrier. Clusters aren't allowed for. A guest that prefers another sort of site has to pay that difference too. A removed host atom joins its own pure element (hexagonal close-packed Ti; diamond; N₂ gas), so energies for different sites aren't for one equilibrium. A relaxation volume is by how much the defect would swell the crystal at a fixed shape (which the bulk modulus also assumes), and directions are on the conventional cell's three axes.", "known_errors": "Against measurements, the main method's activation energies with equilibrium vacancies, taken at a pure element's chemical potential or midway between the two and not at these records' narrower limits, were 51% off on average (2.25 eV, and at worst 101% too high, for Mo in MoSi₂) for 10 cases in TiC, ZrC, NbC, NiAl, MoSi₂, TiSi₂, CoSi₂ and TiN, and 9 were too high. That misses our mark for the values. The other functionals erred alike. The cell's size and the search's limits explain a part. The rest, which wasn't tested, is probably that real samples are off stoichiometry, and diffuse by clusters of defects or along boundaries. So diffusion in a real film may be many decades faster. The barrier wasn't checked apart from the other terms. In tests, a final mesh 1.6 times as dense moved 9 barriers by 0.01 eV on average (0.4% of their size, and 0.03 eV at most), and 21 vacancies' formation energies by 0.03 eV on average (1.4% of their size, and 0.13 eV at most). Cells of twice the size moved 14 barriers by 0.09 eV on average (3.0% of their size, and 0.39 eV at most), and 12 vacancies' formation energies by 0.07 eV on average (2.3% of their size, and 0.29 eV at most). VASP in our DFT code's place moved 7 barriers by 0.01 eV on average (0.3% of their size, and 0.02 eV at most), and 4 vacancies' formation energies by 0.01 eV on average (0.3% of their size, and 0.02 eV at most). The search can miss a lower path or form. Of 53 routes that a test searched again, twice as hard and with other potentials, 4 ended with a saddle or a resting form over 0.1 eV lower, and 2 with one that much higher, by up to 23% of the barrier. Binding energies are less sure in proportion. The denser mesh moved 7 of them by 0.03 eV on average (9% of their size, and 0.06 eV at most), and the larger cells moved 10 by 0.04 eV (10%, and 0.14 eV at most).", "host": {"name": "ordered Ti₂CN", "structure": "rock salt with C and N in the γ-LiFeO₂ order, as a model of the random alloy", "space_group": "I4_1/amd (141)", "r²SCAN lattice constants, Å": [4.272, 4.272, 8.582], "r²SCAN bulk modulus, GPa": 280, "supercell": "128 sites, at least 12.08 Å from their images", "formation energy, eV per atom": {"r²SCAN": -1.54, "PBEsol": -1.47, "RPBE": -1.24, "optB86b-vdW": -1.49}, "r²SCAN mean Bader charges, e": {"Ti": 1.83, "C": -1.9, "N": -1.76}}, "values": {"migration barrier, eV": {"r²SCAN": 4.2, "PBEsol": 4.31, "RPBE": 3.88, "optB86b-vdW": 4.19}, "vacancy's formation energy, eV": {"against pure Ti": {"r²SCAN": 5.65, "PBEsol": 6.03, "RPBE": 5.2, "optB86b-vdW": 5.8}}, "activation energy with equilibrium vacancies, eV": {"against pure Ti": {"r²SCAN": 9.82, "PBEsol": 10.3, "RPBE": 9.05, "optB86b-vdW": 9.96}}, "binding energy of the lowest pair, eV": {"r²SCAN": 0.03, "PBEsol": 0.04, "RPBE": 0.04, "optB86b-vdW": 0.03}, "activation energy at a fixed concentration of vacancies, eV": {"r²SCAN": 4.17, "PBEsol": 4.27, "RPBE": 3.84, "optB86b-vdW": 4.17}, "r²SCAN binding energy of a pair 5.24 Å apart, eV": -0.02, "the path's highest hop that moves the guest": {"in which": "the guest moves 2.64 Å", "its top over the lowest pair, eV": {"r²SCAN": 1.52, "PBEsol": 1.48, "RPBE": 1.31, "optB86b-vdW": 1.44}}, "directions": "That barrier is for travel in all three dimensions.", "agreement": "r²SCAN, PBEsol, RPBE and optB86b-vdW put the migration barrier from 3.88 to 4.31 eV, a spread of 10% of r²SCAN's value."}, "rates": {"about": "Each is log₁₀ of a rate in s⁻¹, as ν exp(−E/kT) with that functional's energy. ν is 7.1 THz, the frequency in a sine-shaped well of the limiting hop's r²SCAN height, length and mass. That leaves out the entropy and the number of equivalent hops, which can add two or more decades, and an error of 0.1 eV is 0.75 decades at 400 °C.", "one pair's passages over the highest saddle": {"100 °C": {"r²SCAN": -43.9, "PBEsol": -45.4, "RPBE": -39.5, "optB86b-vdW": -43.8}, "400 °C": {"r²SCAN": -18.6, "PBEsol": -19.4, "RPBE": -16.2, "optB86b-vdW": -18.6}, "800 °C": {"r²SCAN": -6.9, "PBEsol": -7.4, "RPBE": -5.4, "optB86b-vdW": -6.8}}}, "the lowest form, in r²SCAN": {"form": "The guest is on a site of Ti, 0.2 Å from its centre. Empty site: Ti (2.8 Å from the guest).", "guest's nearest atoms' distances, Å": {"C": [2.18, 2.24, 2.24], "N": [2.22, 2.41, 2.43]}, "guest's Bader charge, e": 0.97, "guest's Bader volume, Å³": 12.3, "guest's moment, μB": 0.0, "relaxation volume, Å³": 5.6, "atoms around the guest (x y z from it, Å)": "C 0.24 0.00 2.16; N -2.20 0.00 -0.32; C 0.13 2.23 -0.17; C 0.13 -2.23 -0.17; N 2.40 0.00 -0.18; N 0.14 0.00 -2.42; Ti 0.09 2.10 1.97; Ti 0.09 -2.10 1.97; Ti -2.02 2.09 -0.16; Ti -2.02 -2.09 -0.16; Ti 2.29 0.00 2.00; Ti -2.01 0.00 -2.36; Ti 2.27 -2.13 -0.18; Ti 2.27 2.13 -0.18; Ti 0.13 2.13 -2.28; Ti 0.13 -2.13 -2.28; Ti 2.26 0.00 -2.34"}, "the highest saddle, in r²SCAN": {"on a hop in which": "an atom of Ti moves 2.89 Å", "that atom's nearest atoms' distances, Å": {"N": [1.87, 2.31], "C": [1.88, 2.1]}, "guest's nearest atoms' distances, Å": {"C": [2.22, 2.25, 2.26], "N": [2.23, 2.38, 2.46]}, "guest's Bader charge, e": 0.97, "guest's Bader volume, Å³": 12.3, "guest's moment, μB": 0.0, "relaxation volume, Å³": 11.9, "atoms around the guest (x y z from it, Å)": "C 0.02 -0.10 2.22; N -2.20 -0.01 -0.36; C 0.10 2.23 -0.20; C 0.14 -2.24 -0.25; N 2.37 0.01 -0.22; N 0.12 0.01 -2.46; Ti 0.03 2.15 1.93; Ti 0.24 -2.25 1.82; Ti -2.04 2.11 -0.21; Ti -2.04 -2.11 -0.27; Ti 2.22 0.02 1.99; Ti 2.23 2.14 -0.22; Ti 2.27 -2.13 -0.26; Ti -2.03 0.01 -2.39; Ti 0.12 -2.13 -2.35; Ti 0.10 2.14 -2.34; Ti 2.24 0.01 -2.37"}, "path": {"about": "Energies here are r²SCAN's with the quicker settings, over form A, which is the lowest with the final ones. These hops can be repeated without end, and each round advances the guest by 2.14 Å along [0 1 0] on average.", "forms": {"A": {"energy, eV": 0.0, "form": "The guest is on a site of Ti, 0.2 Å from its centre. Empty site: Ti (2.8 Å from the guest)."}, "B": {"energy, eV": 0.08, "form": "The guest is on a site of Ti, 0.04 Å from its centre. Empty site: Ti (5.2 Å from the guest)."}, "C": {"energy, eV": 0.05, "form": "The guest is on a site of Ti, 0.18 Å from its centre. Empty site: Ti (2.8 Å from the guest)."}}, "hops": [{"from": "A", "to": "B", "in which": "an atom of Ti moves 2.89 Å", "top, eV": 4.18}, {"from": "B", "to": "C", "in which": "an atom of Ti moves 2.92 Å", "top, eV": 3.63}, {"from": "C", "to": "C", "in which": "the guest moves 2.64 Å", "top, eV": 1.56}, {"from": "C", "to": "B", "in which": "an atom of Ti moves 2.92 Å", "top, eV": 3.63}, {"from": "B", "to": "A", "in which": "an atom of Ti moves 2.89 Å", "top, eV": 4.18}]}, "run_times": ["r²SCAN relaxation of the perfect supercell, in our DFT code (128 atoms): 63 s on 16 vCPUs (AMD EPYC).", "r²SCAN single points at the full cutoff, on the fine mesh with a search for lower electronic states, and on the coarse mesh, in our DFT code, 2 runs (127 to 128 atoms): 909 to 1,407 s each on 16 vCPUs (AMD EPYC).", "single points in PBEsol, RPBE, optB86b-vdW, in our DFT code, 2 runs (127 to 128 atoms): 143 to 156 s each on 8 vCPUs (AMD EPYC).", "relaxations of a reference crystal or molecule in each functional, in our DFT code, 10 runs (2 to 8 atoms): 5 to 119 s each on 8 vCPUs (AMD EPYC).", "a search for forms and paths with the learned potential PET-OMat-S 1.0, which only proposes structures (127 atoms): 554 s on 8 vCPUs (Intel Xeon).", "a stretch of the search for the lowest path, which is many r²SCAN relaxations and elastic bands, in our DFT code (127 atoms): 410 s on one H100.", "r²SCAN single points at the full cutoff, on the fine mesh with a search for lower electronic states, and on the coarse mesh, in our DFT code, 6 runs (127 to 128 atoms): 38 to 53 s each on one H100.", "single points in PBEsol, RPBE, optB86b-vdW, in our DFT code, 2 runs (127 to 128 atoms): 11 to 29 s each on one H100.", "a search for single sites' forms with the learned potential PET-OMat-S 1.0, which only proposes structures, 2 runs (127 to 128 atoms): 52 to 212 s each on 4 vCPUs (Intel Xeon).", "r²SCAN relaxations of one site, in our DFT code, 2 runs (127 to 128 atoms): 95 to 420 s each on 8 vCPUs (AMD EPYC, AMD EPYC 9755)."]}